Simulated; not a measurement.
{"formula": "LaGaZrO5", "space_group": "C2/c", "property": "shifts of the vibrations at Γ with pressure", "method": {"name": "harmonic modes at Γ, from force constants by perturbation theory in r²SCAN, in cells with 2% less and more volume, with the shape and atoms relaxed", "program": "The DFT code, with our own scripts for the modes and their slopes", "known_error": "In our tests on 14 insulators without moments, half of 62 measured slopes, all under 10 cm⁻¹ per GPa, were met within 0.4, and nine in ten within 1.1."}, "notes": ["A Grüneisen parameter is −d ln ν/d ln V, and a slope is that times the frequency over the bulk modulus, both at zero pressure and 0 K.", "A line whose frequency is imaginary or zero is given no shift.", "Under 50 cm⁻¹ neither a Grüneisen parameter nor a slope counts as a value, since a small error in the forces can change them much.", "In our tests, two codes' Grüneisen parameters differed by up to 0.15 for lines above 170 cm⁻¹, and mostly by up to 0.4 for those from 90 to 150, and none under 90 was compared. For a line near 90 cm⁻¹ that pressure softens fast, they were −5.9 and −4.4.", "Polar modes are taken at their transverse frequencies.", "The cell's angles change too, so the axes' changes needn't add up to the volume's.", "A negative frequency is an imaginary one.", "Wavevectors q are in the reciprocal axes of the conventional cell. After ≡ comes the shortest equivalent one.", "The remaining notes are on the crystal's structure and ground state.", "The gap in r²SCAN is typically 20 to 30% too narrow, by our tests."], "caution": "Some of these results are doubtful; see the notes after them.", "structure": {"cell": {"a": 6.886, "b": 9.394, "c": 7.479, "beta": 112.22}, "sites": [["La", "4e", 0, 0.3339, 0.25], ["Ga", "4e", 0, 0.6803, 0.25], ["Zr", "4a", 0, 0, 0], ["O", "4e", 0, 0.0851, 0.25], ["O", "8f", 0.111, 0.2068, 0.6109], ["O", "8f", 0.1817, 0.4455, 0.9234]], "relaxed_in": "r²SCAN", "starting_structure": "a calculated one from the Alexandria database"}, "values": {"highest_mode_slope_cm-1_per_GPa": 6.4, "highest_mode_gruneisen_parameter": 0.88, "least_gruneisen_parameter_of_modes_from_50_cm-1": -2.5, "modes": [{"frequency_cm-1": -19, "symmetry": "Bg", "allowed_in": "Raman", "gruneisen_parameter": null, "slope_cm-1_per_GPa": null, "kinetic_energy_and_motion": "La 84%"}, {"frequency_cm-1": 21, "symmetry": "Bu", "allowed_in": "infrared", "gruneisen_parameter": null, "slope_cm-1_per_GPa": null, "kinetic_energy_and_motion": "La 55%, Zr 24%, O 18%"}, {"frequency_cm-1": 102, "symmetry": "Bg", "allowed_in": "Raman", "gruneisen_parameter": -2.5, "slope_cm-1_per_GPa": -2.3, "kinetic_energy_and_motion": "O 48%, Ga 37%"}, {"frequency_cm-1": 103, "symmetry": "Bu", "allowed_in": "infrared", "gruneisen_parameter": 2.1, "slope_cm-1_per_GPa": 2.0, "kinetic_energy_and_motion": "O 30%, Zr 29%, La 28%"}, {"frequency_cm-1": 111, "symmetry": "Au", "allowed_in": "infrared", "gruneisen_parameter": 1.4, "slope_cm-1_per_GPa": 1.4, "kinetic_energy_and_motion": "Zr 42%, O 31%, La 21%"}, {"frequency_cm-1": 118, "symmetry": "Ag", "allowed_in": "Raman", "gruneisen_parameter": 1.0, "slope_cm-1_per_GPa": 1.1, "kinetic_energy_and_motion": "La 63%, O 20%, Ga 17%"}, {"frequency_cm-1": 134, "symmetry": "Bg", "allowed_in": "Raman", "gruneisen_parameter": 0.1, "slope_cm-1_per_GPa": 0.1, "kinetic_energy_and_motion": "La 59%, O 24%, Ga 17%"}, {"frequency_cm-1": 154, "symmetry": "Bu", "allowed_in": "infrared", "gruneisen_parameter": -1.7, "slope_cm-1_per_GPa": -2.5, "kinetic_energy_and_motion": "O 47%, Ga 23%, Zr 22%"}, {"frequency_cm-1": 168, "symmetry": "Bg", "allowed_in": "Raman", "gruneisen_parameter": 3.2, "slope_cm-1_per_GPa": 5.0, "kinetic_energy_and_motion": "O 75%, La 22%"}, {"frequency_cm-1": 169, "symmetry": "Bu", "allowed_in": "infrared", "gruneisen_parameter": -0.4, "slope_cm-1_per_GPa": -0.7, "kinetic_energy_and_motion": "Zr 39%, O 35%, Ga 26%"}, {"frequency_cm-1": 178, "symmetry": "Bu", "allowed_in": "infrared", "gruneisen_parameter": 0.31, "slope_cm-1_per_GPa": 0.5, "kinetic_energy_and_motion": "O 53%, La 21%, Ga 21%"}, {"frequency_cm-1": 194, "symmetry": "Au", "allowed_in": "infrared", "gruneisen_parameter": 0.89, "slope_cm-1_per_GPa": 1.6, "kinetic_energy_and_motion": "O 50%, La 27%"}, {"frequency_cm-1": 195, "symmetry": "Bg", "allowed_in": "Raman", "gruneisen_parameter": 0.96, "slope_cm-1_per_GPa": 1.7, "kinetic_energy_and_motion": "Ga 66%, O 19%"}, {"frequency_cm-1": 204, "symmetry": "Ag", "allowed_in": "Raman", "gruneisen_parameter": 1.11, "slope_cm-1_per_GPa": 2.1, "kinetic_energy_and_motion": "Ga 41%, La 31%, O 28%"}, {"frequency_cm-1": 232, "symmetry": "Au", "allowed_in": "infrared", "gruneisen_parameter": -0.23, "slope_cm-1_per_GPa": -0.5, "kinetic_energy_and_motion": "Zr 46%, O 42%"}, {"frequency_cm-1": 234, "symmetry": "Bu", "allowed_in": "infrared", "gruneisen_parameter": 0.12, "slope_cm-1_per_GPa": 0.2, "kinetic_energy_and_motion": "Zr 50%, O 40%"}, {"frequency_cm-1": 242, "symmetry": "Ag", "allowed_in": "Raman", "gruneisen_parameter": 1.54, "slope_cm-1_per_GPa": 3.4, "kinetic_energy_and_motion": "O 82%"}, {"frequency_cm-1": 253, "symmetry": "Au", "allowed_in": "infrared", "gruneisen_parameter": 0.93, "slope_cm-1_per_GPa": 2.1, "kinetic_energy_and_motion": "Zr 52%, O 42%"}, {"frequency_cm-1": 256, "symmetry": "Bg", "allowed_in": "Raman", "gruneisen_parameter": -0.36, "slope_cm-1_per_GPa": -0.8, "kinetic_energy_and_motion": "O 70%, Ga 30%"}, {"frequency_cm-1": 258, "symmetry": "Bu", "allowed_in": "infrared", "gruneisen_parameter": 0.79, "slope_cm-1_per_GPa": 1.9, "kinetic_energy_and_motion": "O 73%, Zr 20%"}, {"frequency_cm-1": 275, "symmetry": "Bu", "allowed_in": "infrared", "gruneisen_parameter": -0.1, "slope_cm-1_per_GPa": -0.2, "kinetic_energy_and_motion": "O 63%, Zr 29%"}, {"frequency_cm-1": 275, "symmetry": "Au", "allowed_in": "infrared", "gruneisen_parameter": 0.42, "slope_cm-1_per_GPa": 1.1, "kinetic_energy_and_motion": "Zr 42%, O 35%, Ga 20%"}, {"frequency_cm-1": 314, "symmetry": "Ag", "allowed_in": "Raman", "gruneisen_parameter": 0.75, "slope_cm-1_per_GPa": 2.1, "kinetic_energy_and_motion": "O 100%"}, {"frequency_cm-1": 326, "symmetry": "Bg", "allowed_in": "Raman", "gruneisen_parameter": 1.01, "slope_cm-1_per_GPa": 3.0, "kinetic_energy_and_motion": "O 93%"}, {"frequency_cm-1": 329, "symmetry": "Bu", "allowed_in": "infrared", "gruneisen_parameter": 1.11, "slope_cm-1_per_GPa": 3.3, "kinetic_energy_and_motion": "O 62%, Ga 21%, Zr 15%"}, {"frequency_cm-1": 341, "symmetry": "Au", "allowed_in": "infrared", "gruneisen_parameter": 1.73, "slope_cm-1_per_GPa": 5.4, "kinetic_energy_and_motion": "O 70%, Zr 30%"}, {"frequency_cm-1": 364, "symmetry": "Au", "allowed_in": "infrared", "gruneisen_parameter": -0.11, "slope_cm-1_per_GPa": -0.4, "kinetic_energy_and_motion": "O 52%, Zr 29%, Ga 16%"}, {"frequency_cm-1": 372, "symmetry": "Au", "allowed_in": "infrared", "gruneisen_parameter": 0.32, "slope_cm-1_per_GPa": 1.1, "kinetic_energy_and_motion": "O 91%"}, {"frequency_cm-1": 378, "symmetry": "Bu", "allowed_in": "infrared", "gruneisen_parameter": 0.8, "slope_cm-1_per_GPa": 2.8, "kinetic_energy_and_motion": "O 61%, Ga 25%"}, {"frequency_cm-1": 381, "symmetry": "Ag", "allowed_in": "Raman", "gruneisen_parameter": 0.96, "slope_cm-1_per_GPa": 3.3, "kinetic_energy_and_motion": "O 84%, Ga 15%"}, {"frequency_cm-1": 400, "symmetry": "Bg", "allowed_in": "Raman", "gruneisen_parameter": 0.84, "slope_cm-1_per_GPa": 3.1, "kinetic_energy_and_motion": "O 83%"}, {"frequency_cm-1": 403, "symmetry": "Ag", "allowed_in": "Raman", "gruneisen_parameter": 1.54, "slope_cm-1_per_GPa": 5.7, "kinetic_energy_and_motion": "O 99%"}, {"frequency_cm-1": 438, "symmetry": "Bg", "allowed_in": "Raman", "gruneisen_parameter": 0.9, "slope_cm-1_per_GPa": 3.6, "kinetic_energy_and_motion": "O 92%"}, {"frequency_cm-1": 488, "symmetry": "Au", "allowed_in": "infrared", "gruneisen_parameter": 1.53, "slope_cm-1_per_GPa": 6.8, "kinetic_energy_and_motion": "O 81%, Zr 19%"}, {"frequency_cm-1": 504, "symmetry": "Ag", "allowed_in": "Raman", "gruneisen_parameter": 0.97, "slope_cm-1_per_GPa": 4.5, "kinetic_energy_and_motion": "O 96%"}, {"frequency_cm-1": 529, "symmetry": "Bu", "allowed_in": "infrared", "gruneisen_parameter": 1.78, "slope_cm-1_per_GPa": 8.6, "kinetic_energy_and_motion": "O 94%"}, {"frequency_cm-1": 571, "symmetry": "Bu", "allowed_in": "infrared", "gruneisen_parameter": 0.78, "slope_cm-1_per_GPa": 4.1, "kinetic_energy_and_motion": "O 90%; stretches Ga–O"}, {"frequency_cm-1": 606, "symmetry": "Au", "allowed_in": "infrared", "gruneisen_parameter": 0.94, "slope_cm-1_per_GPa": 5.2, "kinetic_energy_and_motion": "O 87%; stretches Ga–O"}, {"frequency_cm-1": 606, "symmetry": "Bg", "allowed_in": "Raman", "gruneisen_parameter": 0.75, "slope_cm-1_per_GPa": 4.2, "kinetic_energy_and_motion": "O 92%; stretches Ga–O"}, {"frequency_cm-1": 628, "symmetry": "Bg", "allowed_in": "Raman", "gruneisen_parameter": 1.16, "slope_cm-1_per_GPa": 6.7, "kinetic_energy_and_motion": "O 93%; stretches Ga–O"}, {"frequency_cm-1": 641, "symmetry": "Bu", "allowed_in": "infrared", "gruneisen_parameter": 1.1, "slope_cm-1_per_GPa": 6.5, "kinetic_energy_and_motion": "O 91%; stretches Ga–O"}, {"frequency_cm-1": 644, "symmetry": "Ag", "allowed_in": "Raman", "gruneisen_parameter": 0.92, "slope_cm-1_per_GPa": 5.4, "kinetic_energy_and_motion": "O 91%; stretches Ga–O"}, {"frequency_cm-1": 718, "symmetry": "Au", "allowed_in": "infrared", "gruneisen_parameter": 0.49, "slope_cm-1_per_GPa": 3.2, "kinetic_energy_and_motion": "O 98%; stretches Ga–O"}, {"frequency_cm-1": 749, "symmetry": "Ag", "allowed_in": "Raman", "gruneisen_parameter": 0.35, "slope_cm-1_per_GPa": 2.4, "kinetic_energy_and_motion": "O 100%; stretches Ga–O"}, {"frequency_cm-1": 800, "symmetry": "Bg", "allowed_in": "Raman", "gruneisen_parameter": 0.88, "slope_cm-1_per_GPa": 6.4, "kinetic_energy_and_motion": "O 97%"}], "bulk_modulus_GPa": 109, "percent_change_of_axes_for_1_percent_of_volume": {"a": 0.58, "b": 0.12, "c": 0.5}}, "ground_state": {"method": "r²SCAN", "program": "dft", "energy_above_hull_meV_per_atom": 33, "magnetic_order": "none"}, "notes_on_the_results": {"notes": ["The line at 21 cm⁻¹ would turn imaginary within the range of volume, so its slope holds only close to the relaxed crystal.", "The lowest frequency is too near zero to tell whether the crystal would distort, since for such a vibration a real one under 20 cm⁻¹ can't be told from an imaginary one.", "Its harmonic spectrum, by frozen waves, has a mode of 33i cm⁻¹ at the zone-boundary point q = (1, 0, 0) ≡ (0, 1, 0), so the crystal may distort at 0 K, and all of this is for the undistorted structure."]}, "run_times": {"this_property": ["r²SCAN relaxation in a fixed cell, 7 runs (16 atoms, 180 k-points): from 11 s (1 step) to 26 s (4 steps) on 16 vCPUs (AMD EPYC), summing to 2.4 min.", "r²SCAN DFPT Γ-point phonons with their ground state, 3 runs (16 atoms, 45 k-points): 31 to 48 s each on 16 vCPUs (Intel Xeon), summing to 1.9 min.", "Together these used 68 vCPU-minutes."]}}